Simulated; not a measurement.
{"formula": "Zr3Pd2Cu", "space_group": "P4/mmm", "property": "orbital make-up of the electronic states", "method": {"name": "r²SCAN, with Löwdin's projections of the states", "program": "our DFT code", "known_error": "In our tests on 61 crystals, our DFT code and VASP agreed within 0.05 eV on a centre and 1 point on a share nine times in ten, but another choice of orbitals often changes a share by 10 to 60% of itself, and typically moves a centre by 0.1 eV, or by 0.3 for an early metal's d and 0.7 for a metal's p."}, "notes": ["Our DFT code projects the states on free atoms' orbitals, made orthogonal by Löwdin's method, and our own script averages over energy, so counts and shares are approximate.", "A shell's centre is the mean energy of the middle 80% of its filled states, over all its element's atoms, and its marks are the means around their 10% and 90% points. Its count includes its share of the bonds, so a formally empty shell has one too.", "Energies are from the Fermi level, and states are counted down to −12 eV, or −17 for Zr 4d. A shell may have gaps between its marks, so its centre is a mean and needn't be a level. Weight in a distant band can pull a mark far out, and the centre too.", "Densities of states are of both spins, and are converged to about 5%, except beside narrow peaks and in dips. Those at the Fermi level are averaged over about 0.1 eV, so beside a steep edge they take in its tail.", "The rest of the states lies in shells that aren't named, such as most elements' outer s, or in no orbital, as between the atoms. Most metals' empty p shells aren't projected on, so their neighbours' counts and shares take in part of that weight."], "structure": {"cell": {"a": 3.397, "c": 9.412}, "sites": [["Zr", "1a", 0, 0, 0], ["Zr", "2g", 0, 0, 0.3394], ["Pd", "2h", 0.5, 0.5, 0.1691], ["Cu", "1d", 0.5, 0.5, 0.5]], "relaxed_in": "r²SCAN", "starting_structure": "a calculated one from the Alexandria database"}, "values": {"filled_shells": {"Zr 4d": {"electrons_per_atom": 3.0, "centre_eV": -2.24, "lower_mark_eV": -4.7, "upper_mark_eV": -0.2}, "Pd 4d": {"electrons_per_atom": 9.2, "centre_eV": -3.91, "lower_mark_eV": -4.8, "upper_mark_eV": -2.4}, "Cu 3d": {"electrons_per_atom": 9.6, "centre_eV": -3.28, "lower_mark_eV": -4.0, "upper_mark_eV": -2.4}}, "states_at_the_fermi_level_per_eV_per_atom": 1.05, "mean_states_per_eV_per_atom_in_ranges_from_the_fermi_level": {"−1.5 to 0 eV": 0.73, "−0.3 to 0 eV": 0.94, "0 to 0.3 eV": 0.99, "0 to 1.5 eV": 1.01}, "shares_at_the_fermi_level_percent": {"Zr 4d": 71, "Pd 4d": 12, "Cu 3d": 4, "the rest": 14}, "states_at_the_fermi_level_per_eV_per_atom_of_its_element": {"Zr 4d": 1.48, "Pd 4d": 0.38, "Cu 3d": 0.23}}, "ground_state": {"method": "r²SCAN", "program": "our DFT code", "energy_above_hull_meV_per_atom": 85, "magnetic_order": "none"}, "notes_on_the_results": {"notes": ["Within 1.5 eV of the Fermi level the density of states, per eV and atom and averaged over about 0.1 eV, is highest (1.35) at +0.65 eV. Within 1.5 eV of the Fermi level it is lowest (0.40) at the lower end of that range."]}, "run_times": {"this_property": ["Our DFT code, r²SCAN single point with density of states (6 atoms, 484 k-points, 2,527-point k-mesh for the density of states): 34 s on 4 vCPUs (AMD EPYC)."]}}